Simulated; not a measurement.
{"formula": "Ca2Rh5InGa2", "space_group": "P4/mbm", "property": "electric field gradients and quadrupole couplings", "method": {"name": "r²SCAN", "program": "dft", "known_error": "In our tests on 74 crystals, 83 quadrupole couplings of various elements lay typically 10% from the measured ones, and within 25% four times in five, though small ones can be far off."}, "notes": ["The gradients are for atoms at rest. Vzz is the tensor's principal value of largest size. A coupling is the size of eQVzz/h, for the isotope's tabulated quadrupole moment Q (Stone, IAEA, INDC(NDS)-0833, 2021). A site's number counts its element's sites in the structure's order.", "Spin–orbit coupling is left out, which can move the gradients at and beside In. In our tests it moved some heavy elements' by next to nothing, and Bi's in Bi₂Se₃ by over half."], "caution": "Some of these results are doubtful; see the notes after them.", "structure": {"cell": {"a": 10.146, "c": 3.322}, "sites": [["Ca", "4g", 0.1736, 0.6736, 0], ["Rh", "2c", 0, 0.5, 0.5], ["Rh", "8j", 0.0647, 0.2065, 0.5], ["In", "2a", 0, 0, 0], ["Ga", "4g", 0.3734, 0.8734, 0]], "relaxed_in": "r²SCAN", "starting_structure": "a calculated one from the Alexandria database"}, "values": {"sites": {"Ca": {"Vzz_1e21_V_per_m2": 2.65, "asymmetry": 0.75, "isotope": "43Ca", "quadrupole_coupling_size_MHz": 2.61, "highest_NQR_line_MHz": 0.526}, "Rh1": {"Vzz_1e21_V_per_m2": -5.66, "asymmetry": 0.8}, "Rh2": {"Vzz_1e21_V_per_m2": -2.49, "asymmetry": 0.97}, "In": {"Vzz_1e21_V_per_m2": 3.95, "asymmetry": 0.0, "isotope": "115In", "quadrupole_coupling_size_MHz": 73.7, "highest_NQR_line_MHz": 12.3}, "Ga": {"Vzz_1e21_V_per_m2": 2.24, "asymmetry": 0.33, "Vzz_axis": "at right angles to c", "isotope": "69Ga", "quadrupole_coupling_size_MHz": 9.26, "highest_NQR_line_MHz": 4.71}}}, "ground_state": {"method": "r²SCAN", "program": "dft", "energy_above_hull_meV_per_atom": 23, "magnetic_order": "none"}, "notes_on_the_results": {"notes": ["By Löwdin's projections, Ga's p orbital along the axis of Vzz holds 0.76 electrons, and the two across it 0.76 each on average. These counts move charge from anions to cations, so they compare only between sites with like neighbours, and to about 0.03 electron. In our tests an imbalance of under 0.2 electron followed the gradient poorly.", "At Ca, Rh1, Rh2 and In, a coarser mesh of k-points may change the gradient by up to a quarter, or by 0.04 × 10²¹ V/m² where it is small.", "Where the asymmetry is near 1, Vzz's sign and axis say little."]}, "run_times": {"this_property": ["r²SCAN single point with electric field gradients, 2 runs (20 atoms): 12 s (256 k-points) and 17 s (550 k-points) on 16 vCPUs (AMD EPYC).", "r²SCAN single point (20 atoms, 256 k-points): 17 s on 16 vCPUs (AMD EPYC).", "Together these used 12 vCPU-minutes."]}}